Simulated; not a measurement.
{"formula": "Cr3NiB2", "space_group": "Fmm2", "property": "orbital make-up of the electronic states", "method": {"name": "r²SCAN, with Löwdin's projections of the states", "program": "our DFT code", "known_error": "In our tests on 61 crystals, our DFT code and VASP agreed within 0.05 eV on a centre and 1 point on a share nine times in ten, but another choice of orbitals often changes a share by 10 to 60% of itself, and typically moves a centre by 0.1 eV, or by 0.3 for an early metal's d and 0.7 for a metal's p."}, "notes": ["Our DFT code projects the states on free atoms' orbitals, made orthogonal by Löwdin's method, and our own script averages over energy, so counts and shares are approximate.", "A shell's centre is the mean energy of the middle 80% of its filled states, over all its element's atoms, and its marks are the means around their 10% and 90% points. Its count includes its share of the bonds, so a formally empty shell has one too.", "Energies are from the Fermi level, and states are counted down to −12 eV, or −17 for Cr 3d and B 2p. A shell may have gaps between its marks, so its centre is a mean and needn't be a level. Weight in a distant band can pull a mark far out, and the centre too.", "Densities of states are of both spins, and are converged to about 5%, except beside narrow peaks and in dips. Those at the Fermi level are averaged over about 0.1 eV, so beside a steep edge they take in its tail.", "The rest of the states lies in shells that aren't named, such as most elements' outer s, or in no orbital, as between the atoms. Most metals' empty p shells aren't projected on, so their neighbours' counts and shares take in part of that weight.", "The remaining notes are on the crystal's structure and ground state.", "r²SCAN puts the magnetic metals Cr, Fe and Co too low in energy beside many of their compounds, so one that has been made can seem unstable, most of all where that element is among its competing phases.", "r²SCAN can give a metal moments that are too large, or that the real one lacks, and can choose the wrong order."], "values": {"filled_shells": {"Cr 3d": {"electrons_per_atom": 5.1, "centre_eV": -2.52, "lower_mark_eV": -5.5, "upper_mark_eV": -0.6}, "Ni 3d": {"electrons_per_atom": 8.7, "centre_eV": -2.85, "lower_mark_eV": -4.7, "upper_mark_eV": -0.9}, "B 2p": {"electrons_per_atom": 2.6, "centre_eV": -4.71, "lower_mark_eV": -8.4, "upper_mark_eV": -2.0}}, "states_at_the_fermi_level_per_eV_per_atom": 0.42, "mean_states_per_eV_per_atom_in_ranges_from_the_fermi_level": {"−1.5 to 0 eV": 0.76, "−0.3 to 0 eV": 0.52, "0 to 0.3 eV": 0.61, "0 to 1.5 eV": 0.83}, "shares_at_the_fermi_level_percent": {"Cr 3d": 70, "Ni 3d": 17, "B 2p": 8, "the rest": 5}, "states_at_the_fermi_level_per_eV_per_atom_of_its_element": {"Cr 3d": 0.59, "Ni 3d": 0.43, "B 2p": 0.1}}, "structure": {"cell": {"a": 4.214, "b": 7.199, "c": 7.317}, "sites": [["Cr", "4a", 0, 0, 0], ["Cr", "8c", 0, 0.1604, 0.3356], ["Ni", "4a", 0, 0, 0.6662], ["B", "8b", 0.25, 0.25, 0.0852]], "relaxed_in": "r²SCAN", "starting_structure": "a calculated one from the Open Quantum Materials Database"}, "ground_state": {"method": "r²SCAN", "program": "our DFT code", "energy_above_hull_meV_per_atom": 109, "magnetic_order": "antiferromagnetic"}, "notes_on_the_results": {"notes": ["Within 1.5 eV of the Fermi level the density of states, per eV and atom and averaged over about 0.1 eV, is highest (1.17) at −1.05 eV. Within 1.5 eV of the Fermi level it is lowest (0.41) at −0.05 eV."]}, "run_times": {"this_property": ["Our DFT code, r²SCAN single point with density of states (12 atoms, 500 k-points, 2,916-point k-mesh for the density of states, spin-polarised): 3.3 min on 16 vCPUs (Intel Xeon)."]}}